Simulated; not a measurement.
{"material": "amorphous Sb₅₃Ge₁₄Se₃₃", "nominal_atomic_percent": {"Ge": 14.0, "Sb": 53.0, "Se": 33.0}, "how_its_cells_were_made": "A learned potential (a NEP) cooled 6 melts of about 100 atoms (starting temperature 1200 K) at 0.7 K/ps, under 0.3 GPa, and another, PET-MAD, annealed them. VASP, in r²SCAN+rVV10 without spin, then relaxed each glass's atoms and volume at 0 K. The melts were cooled under a load, which was chosen to bring six trial glasses near their measured densities. So fast a quench leaves more disorder than a real glass has, and the composition may really crystallise or unmix.", "cell": "Number 2 of 6. One cell's values scatter about the glass's.", "atoms_in_the_cell": {"Ge": 14, "Sb": 54, "Se": 34}, "structure": {"method": "A learned potential's quench, last relaxed in r²SCAN+rVV10 by our DFT code.", "cubic_cell_side_angstrom": 14.591, "positions_angstrom": {"Ge": [[2.65, 9.25, 0.01], [2.46, 4.31, 11.8], [7.94, 11.85, 6.03], [4.75, 9.21, 10.44], [11.15, 3.78, 13.6], [2.68, 9.17, 3.21], [8.76, 13.23, 1.99], [8.39, 13.18, 12.96], [14.16, 9.83, 6.75], [8.18, 5.19, 1.49], [11.11, 2.85, 5.09], [2.32, 2.54, 3.76], [10.36, 7.44, 2.03], [6.09, 5.84, 9.83]], "Sb": [[8.39, 2.72, 4.69], [0.78, 14.05, 10.92], [3.19, 10.59, 5.55], [5.09, 5.83, 3.66], [4.47, 2.72, 12.5], [1.31, 13.09, 5.18], [3.06, 13.11, 1.56], [12.97, 7.99, 4.16], [8.28, 11.5, 10.84], [13.95, 0.58, 3.67], [12.49, 10.68, 10.28], [8.49, 6.93, 7.14], [9.99, 1.01, 1.79], [7.28, 13.69, 4.19], [1.72, 0.45, 7.29], [1.01, 6.04, 1.22], [11.71, 11.02, 14.52], [10.55, 12.72, 9.57], [0.33, 2.81, 12.55], [2.54, 12.76, 8.99], [0.44, 3.01, 5.64], [4.86, 4.28, 1.16], [4.38, 13.84, 10.91], [8.21, 2.33, 14.56], [7.36, 9.88, 4.31], [13.99, 3.17, 9.83], [5.58, 6.78, 13.77], [13.68, 13.28, 1.49], [6.9, 12.23, 0.37], [10.41, 1.55, 8.6], [6.1, 1.74, 1.91], [13.79, 0.47, 8.75], [5.97, 8.27, 6.28], [2.66, 6.7, 13.33], [12.05, 7.38, 13.05], [6.52, 10.0, 8.54], [10.48, 11.7, 6.84], [2.31, 3.33, 9.19], [2.37, 10.38, 10.97], [0.98, 7.82, 11.26], [10.45, 5.22, 10.21], [6.97, 2.41, 7.23], [13.05, 4.34, 3.9], [3.42, 0.06, 3.99], [5.66, 12.42, 7.37], [2.35, 4.96, 6.79], [2.15, 3.38, 1.2], [10.48, 9.08, 8.05], [12.06, 0.52, 14.49], [6.56, 4.61, 12.15], [5.07, 14.44, 14.57], [6.94, 13.75, 9.55], [4.3, 3.56, 5.22], [4.72, 1.85, 9.77]], "Se": [[12.73, 7.93, 7.1], [2.22, 6.77, 3.55], [7.99, 7.35, 9.7], [14.27, 8.89, 13.17], [8.37, 2.98, 9.37], [10.7, 5.11, 1.6], [12.47, 6.91, 10.54], [8.23, 7.67, 1.06], [4.02, 7.07, 9.69], [13.77, 11.68, 8.13], [9.71, 5.67, 12.65], [0.98, 9.87, 1.69], [10.29, 11.39, 2.15], [10.45, 9.59, 12.73], [3.06, 11.25, 13.3], [13.49, 2.63, 2.03], [11.67, 0.47, 4.88], [13.58, 10.5, 4.54], [6.15, 8.96, 12.36], [5.6, 11.74, 3.55], [1.14, 14.46, 0.42], [14.06, 12.1, 11.95], [11.48, 2.89, 11.12], [7.9, 0.84, 12.39], [7.82, 5.27, 4.01], [10.39, 7.83, 4.39], [8.98, 0.46, 6.69], [13.53, 4.79, 13.64], [5.97, 4.96, 7.63], [4.49, 9.09, 1.64], [12.39, 8.56, 1.49], [1.73, 8.92, 7.01], [10.86, 13.18, 13.08], [11.58, 3.55, 7.31]]}}, "density": {"method": "The volume that VASP's r²SCAN+rVV10 gave after the learned potential's quench.", "known_error": "It was about 4% under the measured density in 32 chalcogenide glasses and films.", "g_per_cm3": 5.49}, "thermal_conductivity": {"method": "Calculated by the harmonic theory of Allen and Feldman, in r²SCAN+rVV10 without spin, by our plane-wave PAW DFT code. That relaxed the cell's atoms again at its volume, to 0.003 eV/Å, and found its force constants by perturbation theory, at 300 eV and Γ. They were interpolated to 4×4×4 wavevectors, with the long-ranged forces of the Born charges. A mode's diffusivity sums its couplings to the others by the heat flux, and we gave that sum's delta function a Gaussian's standard deviation of 0.34 meV, which is four spacings of the lower half of the modes. The modes have Bose–Einstein statistics, and the structure is frozen at every temperature. Anharmonicity, the long free paths of sound waves, any electrons' heat and a film's interfaces are left out.", "known_error": "It usually reads low, and it failed its check on changes. For about 35 chalcogenide glasses and films at room temperature, it gave a median of about 0.75 of the measured value, and 0.6 to 1.15 for eight in ten. Most bulk selenides read about 0.7, as did Ge₂Sb₂Te₅, the best-measured film, while one laboratory's films and two Te-rich glasses mostly read high. It followed the changes among bulk Ge–Ga–Se glasses, but among like tellurides it did worse than assuming none. Other temperatures are unchecked, and many such glasses soften or crystallise below 600 K.", "at_300_k_w_per_m_k": 0.156, "along_x_y_and_z_at_300_k_w_per_m_k": [0.168, 0.142, 0.157], "by_temperature_w_per_m_k": {"100 K": 0.144, "150 K": 0.151, "200 K": 0.154, "250 K": 0.155, "300 K": 0.156, "400 K": 0.156, "500 K": 0.157, "600 K": 0.157}}, "dielectric_response": {"method": "Perturbation theory in r²SCAN+rVV10 by our DFT code, on one shifted k-point, with the ions' part from the harmonic modes at Γ. One soft mode can dominate that part in a cell.", "known_error": "These weren't checked against measurements, and defect levels in a quenched cell's gap can inflate them. In 99 chalcogenide cells the electronic constant was a median 6% above that of a method in VASP, and the static one 9%. In this cell, the program warned that the k-points may be too few for this response.", "electronic_dielectric_constant": 17.7, "static_dielectric_constant": 29.7, "mean_born_charges_e": {"Ge": 1.89, "Sb": 1.06, "Se": -2.46}}, "run_times": ["r²SCAN+rVV10 relaxation, perturbation theory with a field and Allen–Feldman sums in our DFT code (102 atoms): 1,292 s on 16 vCPUs (AMD EPYC)."]}